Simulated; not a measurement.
{"material": "amorphous Zr₆₅Ta₂₉La₆ oxide", "family": "amorphous high-κ oxides", "design": {"base": "Zr", "second": "Ta", "second_percent": 29, "third": "La", "third_percent": 6, "fourth": null, "fourth_percent": 0, "nitrogen": 0}, "nominal_atomic_percent": {"La": 1.93, "O": 67.9, "Ta": 9.31, "Zr": 20.87}, "method": "One cell of this glass, which learned potentials quenched from the melt and DFT then relaxed. One cell's values scatter about the glass's. Springs kept the hot anions from pairing. So fast a quench leaves more disorder than a real glass has, and the composition may really crystallise or unmix. VASP then calculated the cells in r²SCAN+rVV10 at one k-point, without spin. A cell counts as relaxed if no force is over 0.15 eV/Å. A learned potential proposes how the ions follow a strain or a field, and directions in which it slides are pinned. That can leave one cell's modulus a fifth too high. The moduli are Voigt's averages, an upper bound. Neighbours are counted within 1.32 times the cation's usual distance to its three nearest anions, and their means are over the cations. The mean bond length averages each kind of bond's median. The formation energy is from the elements' crystals and molecules, whose runs had their own cutoff and k-meshes, with no correction. The electrons' responses are plain r²SCAN's. The spectrum is of independent electrons on a finer mesh, with the empty bands raised by HSE06's shift. Tauc's line is fitted where α is 30,000 to 200,000 per cm, and no gap is given where it ends well below the cells' lowest transitions. The index is at 633 nm, from ε∞ in a finite field, with that spectrum's dispersion.", "check_against_measurements": {"summary": "Against measurements on dense films and bulk glasses of oxides and oxynitrides, this method's mean error, and its root-mean-square error in a change, were: density 1% low and 5% (45 cases); Young's modulus 18% low and 21% (29 cases); index 1% high and 3% (34 cases); dielectric constant κ 3% low and 37% (76 cases); Tauc gap 13% low and 23% (31 cases, and 1 with no value). Over amorphous materials of all sorts, they were 1% high and 2% for 50 bond lengths, and 1% high and 13% for 53 coordination numbers. No formation energy or thermal conductivity was compared.", "properties": {"density": {"bar": "met", "least_change_taken_as_resolved": "12%"}, "Young's modulus": {"bar": "missed, with an error in a change of 21% (23% among films), against a bar of 11% and 64% for predicting no change", "least_change_taken_as_resolved": "26%"}, "refractive index": {"bar": "missed, with an error in a change of 4.1% among films, against a bar of 3.5% and 19% for predicting no change", "least_change_taken_as_resolved": "7%"}, "dielectric constant κ": {"bar": "missed, with an error in a change of 37% (45% among films), against a bar of 15% and 90% for predicting no change", "least_change_taken_as_resolved": "57%"}, "Tauc gap": {"bar": "missed, with an error in a change of 23%, against a bar of 9% and 39% for predicting no change", "least_change_taken_as_resolved": "26%"}, "mean bond length": {"bar": "missed, with an error in a change of 2.7% among films, against a bar of 2% and 22% for predicting no change", "least_change_taken_as_resolved": "4%"}, "mean coordination number": {"bar": "missed, with an error in a change of 13% (15% among films), against a bar of 10% and 69% for predicting no change", "least_change_taken_as_resolved": "17%"}}}, "known_limit": "In the comparison with measurements, five of nine films with much La or Zr had a calculated κ of 1.6 to 1.8 times the measured one, though two of LaLuO₃ had a third too little. So a rise in κ that comes from adding either may not be real.", "atoms_in_the_cell": {"La": 3, "O": 69, "Ta": 9, "Zr": 21}, "density_g_per_cm3": 6.485, "youngs_modulus_gpa": 123.592, "mean_coordination": 6.485, "mean_bond_length_angstrom": 2.135, "formation_energy_ev_per_atom": -3.486, "bulk_modulus_gpa": 110.707, "shear_modulus_gpa": 47.031, "failures": [], "structure_from_the_learned_potential": {"cubic_cell_side_angstrom": 10.953, "positions_angstrom": {"La": [[9.802, 10.558, 7.815], [6.929, 9.923, 10.422], [6.04, 5.795, 9.221]], "O": [[2.117, 7.132, 1.619], [10.007, 8.659, 2.858], [7.212, 5.672, 2.737], [4.708, 8.205, 2.095], [6.095, 2.525, 7.959], [1.746, 2.334, 9.59], [10.618, 4.178, 0.056], [5.638, 6.817, 4.25], [8.009, 3.781, 5.984], [6.476, 2.212, 1.713], [4.117, 4.388, 8.446], [10.928, 3.515, 5.485], [10.123, 1.951, 8.265], [2.26, 9.6, 2.418], [5.352, 10.518, 1.377], [3.266, 3.993, 5.058], [2.945, 0.994, 1.828], [0.504, 9.108, 0.654], [3.626, 6.796, 9.214], [3.403, 0.64, 10.371], [2.299, 8.866, 7.79], [5.42, 5.0, 5.958], [9.123, 5.649, 4.597], [4.549, 7.59, 6.637], [6.368, 3.666, 3.84], [1.507, 9.483, 4.912], [1.247, 0.378, 6.904], [8.584, 4.014, 8.943], [2.907, 2.27, 7.352], [6.186, 9.388, 7.53], [2.748, 8.946, 10.453], [0.355, 4.165, 8.633], [8.065, 0.632, 3.125], [1.983, 6.117, 7.083], [4.155, 5.058, 2.981], [9.447, 3.065, 2.722], [2.654, 7.105, 4.58], [0.369, 1.339, 0.629], [7.368, 6.673, 6.135], [5.392, 8.292, 10.003], [5.297, 1.77, 5.698], [4.767, 9.602, 4.748], [5.506, 6.172, 0.8], [10.683, 0.243, 3.278], [8.032, 6.692, 9.476], [10.02, 6.676, 0.61], [9.738, 8.858, 9.796], [0.206, 7.362, 5.065], [2.057, 1.547, 4.332], [9.036, 1.943, 10.751], [2.702, 5.23, 0.024], [0.993, 10.731, 9.402], [4.731, 1.213, 3.239], [4.155, 10.88, 7.953], [5.941, 1.141, 10.337], [0.805, 6.55, 9.753], [9.955, 0.267, 5.611], [7.632, 8.097, 1.053], [4.148, 3.167, 1.374], [7.133, 0.057, 5.411], [1.355, 3.832, 2.494], [8.603, 8.967, 5.946], [9.793, 5.754, 7.47], [7.237, 8.672, 3.648], [0.264, 6.067, 2.893], [7.704, 0.504, 8.505], [0.002, 8.237, 7.395], [6.49, 3.966, 10.683], [8.868, 10.381, 0.916]], "Ta": [[6.449, 7.423, 2.357], [4.036, 5.772, 4.688], [1.671, 7.755, 6.326], [4.796, 1.342, 0.91], [7.246, 5.117, 4.908], [0.866, 0.306, 5.002], [9.63, 8.577, 0.851], [10.867, 2.576, 9.97], [2.49, 0.848, 8.46]], "Zr": [[4.506, 3.301, 6.769], [4.101, 10.112, 2.995], [2.999, 2.931, 3.141], [6.496, 1.642, 3.973], [8.886, 10.111, 4.17], [1.053, 8.026, 3.166], [0.945, 5.52, 1.056], [6.233, 8.505, 5.631], [10.549, 4.304, 3.73], [9.444, 7.142, 6.118], [0.912, 8.564, 9.466], [2.336, 5.105, 8.944], [6.119, 0.527, 7.15], [1.856, 10.785, 0.582], [3.711, 7.243, 0.323], [9.836, 3.705, 7.134], [9.682, 5.718, 9.604], [5.923, 4.239, 1.707], [4.297, 8.695, 8.311], [9.54, 1.284, 1.749], [7.373, 2.471, 9.596]]}}, "structure_relaxed_by_dft": {"cubic_cell_side_angstrom": 10.905, "positions_angstrom": {"La": [[9.746, 10.504, 7.733], [6.917, 9.857, 10.381], [6.063, 5.728, 9.193]], "O": [[2.106, 7.103, 1.593], [9.981, 8.592, 2.867], [7.232, 5.664, 2.763], [4.66, 8.171, 2.09], [6.086, 2.482, 7.897], [1.747, 2.348, 9.508], [10.546, 4.135, 0.082], [5.661, 6.852, 4.248], [7.956, 3.762, 5.968], [6.493, 2.174, 1.756], [4.104, 4.333, 8.412], [10.894, 3.413, 5.463], [9.992, 1.952, 8.227], [2.234, 9.574, 2.397], [5.354, 10.481, 1.394], [3.272, 4.018, 5.051], [2.919, 1.016, 1.812], [0.49, 9.059, 0.642], [3.634, 6.726, 9.146], [3.38, 0.636, 10.33], [2.232, 8.898, 7.814], [5.42, 5.053, 5.982], [9.137, 5.618, 4.616], [3.965, 7.562, 6.485], [6.329, 3.671, 3.866], [1.553, 9.458, 4.906], [1.221, 0.405, 6.885], [8.491, 4.029, 8.911], [2.933, 2.231, 7.296], [6.06, 9.203, 7.429], [2.733, 8.885, 10.373], [0.308, 4.133, 8.621], [8.129, 0.765, 3.249], [1.838, 6.03, 7.092], [4.211, 5.07, 2.972], [9.411, 3.125, 2.679], [2.618, 7.037, 4.435], [0.381, 1.367, 0.639], [7.376, 6.701, 6.105], [5.338, 8.272, 9.983], [5.269, 1.734, 5.672], [4.753, 9.538, 4.721], [5.525, 6.148, 0.812], [10.714, 0.252, 3.221], [8.009, 6.712, 9.387], [9.945, 6.649, 0.607], [9.606, 8.924, 9.806], [0.307, 7.308, 5.081], [2.116, 1.553, 4.329], [9.0, 1.877, 10.687], [2.698, 5.186, 0.018], [0.945, 10.715, 9.383], [4.696, 1.22, 3.228], [4.138, 10.795, 7.944], [5.92, 1.149, 10.294], [0.793, 6.511, 9.743], [9.921, 0.281, 5.54], [7.592, 8.027, 1.003], [4.181, 3.162, 1.374], [7.029, 10.83, 5.387], [1.384, 3.832, 2.494], [8.609, 8.938, 5.852], [9.753, 5.708, 7.444], [7.244, 8.702, 3.533], [0.239, 6.052, 2.863], [7.62, 0.404, 8.455], [10.894, 8.226, 7.417], [6.488, 3.913, 10.653], [8.774, 10.331, 1.111]], "Ta": [[6.4, 7.377, 2.313], [4.044, 5.791, 4.681], [1.857, 7.694, 6.307], [4.755, 1.328, 0.896], [7.247, 5.144, 4.892], [0.889, 0.323, 4.962], [9.565, 8.54, 0.875], [10.807, 2.553, 9.927], [2.463, 0.835, 8.418]], "Zr": [[4.511, 3.299, 6.725], [4.065, 10.082, 2.996], [3.027, 2.938, 3.139], [6.471, 1.651, 3.969], [8.909, 10.056, 4.074], [1.075, 7.971, 3.174], [0.937, 5.499, 1.04], [6.352, 8.56, 5.489], [10.546, 4.29, 3.726], [9.505, 7.139, 6.119], [0.854, 8.527, 9.417], [2.308, 5.032, 8.898], [6.032, 0.462, 7.111], [1.818, 10.732, 0.589], [3.699, 7.198, 0.316], [9.774, 3.684, 7.074], [9.632, 5.684, 9.565], [5.961, 4.2, 1.726], [4.206, 8.621, 8.295], [9.492, 1.322, 1.748], [7.355, 2.425, 9.509]]}}, "run_times": ["melt and quench on the learned potential PET-MAD-S 1.6 (with VASP's single points, to correct its pressure), 6 runs (97 to 103 atoms): 6,310 to 9,721 s each on 4 vCPUs (AMD EPYC).", "r²SCAN+rVV10 relaxation in VASP, 6 runs (97 to 103 atoms): 1,111 to 4,047 s each on 16 vCPUs (AMD EPYC, Intel Xeon).", "r²SCAN response to a field in VASP, 4 runs (97 to 103 atoms): 1,891 to 4,291 s each on 16 vCPUs (AMD EPYC, Intel Xeon).", "r²SCAN+rVV10 force constants in VASP, 4 runs (97 to 103 atoms): 681 to 1,149 s each on 16 vCPUs (AMD EPYC, Intel Xeon).", "r²SCAN+rVV10 elastic constants in VASP, 6 runs (97 to 103 atoms): 666 to 3,543 s each on 16 vCPUs (AMD EPYC, Intel Xeon).", "HSE06 levels in VASP, 4 runs (97 to 103 atoms): 261 to 406 s each on 16 vCPUs (AMD EPYC, Intel Xeon).", "r²SCAN optical spectrum in VASP, 4 runs (97 to 103 atoms): 1,055 to 1,449 s each on 16 vCPUs (AMD EPYC).", "r²SCAN response to a field in VASP (again, by damped steps, as the Born charges had missed their sum rule) (97 atoms): 2,878 s on 16 vCPUs (Intel Xeon)."]}